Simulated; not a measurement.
{"formula": "SrIn2As2", "space_group": "P6_3/mmc", "property": "the elastic constants, and the bulk, shear and Young's moduli", "method": {"name": "small strains, starting from the crystal as relaxed in PBE", "program": "our DFT code", "run_in": "PBE", "as_run": ["Our DFT code strained the relaxed crystal, in PBE."], "in_general": "The cell is strained slightly along each independent direction, its atoms are relaxed, and the elastic constants are read from the stresses, in the ground state's own method and magnetic order. The moduli are Hill's means for a dense polycrystal at 0 K. They say how a perfect crystal gives at first, and nothing of when it yields or breaks. Our DFT code, VASP or ABINIT gives the forces and stresses, and our own scripts fit the constants to them. Outside our DFT code they also relax the atoms, and they correct VASP's stress for its cutoff."}, "notes": ["Our DFT code strained the relaxed crystal, in PBE."], "structure": {"cell": {"a": 4.301, "c": 18.32}, "sites": [["Sr", "2a", 0, 0, 0], ["In", "4f", "1/3", "2/3", 0.1727], ["As", "4f", "1/3", "2/3", 0.6082]], "relaxed_in": "PBE", "starting_structure": "a calculated one from the Materials Project"}, "values": {"bulk_modulus_in_GPa": 43, "shear_modulus_in_GPa": 28, "Young's_modulus_in_GPa": 69}, "notes_on_the_results": {"notes": ["Elastic constants in GPa (atoms relaxed under strains of about 1%, x along a and y in the plane of a and b): C₁₁ = 81.9, C₁₂ = 22.5, C₁₃ = 24.2, C₃₃ = 81.2, C₄₄ = 26.3.", "A polycrystal, by Hill's mean: bulk modulus 43.0 GPa, shear modulus 28.0 GPa, Young's modulus 69.1 GPa, Poisson's ratio 0.23."]}, "run_times": {"this_calculation": ["Our DFT code, PBE relaxation in a fixed cell for the elastic constants, 5 runs (10 atoms, 1,024 k-points): from 10 s (3 steps) to 76 s (4 steps) on 16 vCPUs, summing to 4.1 min.", "Our DFT code, PBE single point for the elastic constants (10 atoms, 1,024 k-points): 17 s on 4 vCPUs (AMD EPYC).", "Together these used 67 vCPU-minutes."]}}